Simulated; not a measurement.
{"formula": "La3Pd2Sn2", "space_group": "Pbcm", "property": "electric field gradients and quadrupole couplings", "method": {"name": "r²SCAN", "program": "our DFT code", "known_error": "In our tests on 74 crystals, none a known magnet or with a U, 83 quadrupole couplings lay typically 10% from the measured ones, but small ones can be far off, and in four salts with nearly degenerate d orbitals Fe's Mössbauer splittings were mostly 1.6 to 3 times too large."}, "notes": ["The gradients are for atoms at rest. Vzz is the tensor's principal value of largest size. A coupling is the size of eQVzz/h, for the isotope's tabulated quadrupole moment Q (Stone, IAEA, INDC(NDS)-0833, 2021). A site's number counts its element's sites in the structure's order.", "Spin–orbit coupling is left out, which can move the gradients at and beside Sn. In our tests it moved some heavy elements' by next to nothing, and Bi's in Bi₂Se₃ by over half.", "The gradient at Pd is what is left of large parts that cancel. In our repeats of gradients over 0.3 × 10²¹ V/m² that passed our other checks, our DFT code's and VASP's sizes differed by over a quarter at 3 of 36 sites of Pd and 12 of 55 of Pt.", "The gradients are those of the magnetic state, whose order, uneven filling of the orbitals or slight distortion can give a site a gradient or an asymmetry that the structure's symmetry forbids. Where it makes a site's atoms differ, the largest is given. An NQR line leaves out the hyperfine field of that order, which would split it."], "caution": "Some of these results are doubtful; see the notes after them.", "structure": {"cell": {"a": 6.073, "b": 8.773, "c": 13.958}, "sites": [["La", "4d", 0.1361, 0.24, 0.25], ["La", "8e", 0.3429, 0.5997, 0.0985], ["Pd", "8e", 0.1183, 0.5442, 0.5893], ["Sn", "4c", 0.1804, 0.25, 0], ["Sn", "4d", 0.3612, 0.892, 0.25]], "relaxed_in": "r²SCAN", "starting_structure": "a calculated one from the Alexandria database"}, "values": {"sites": {"La1": {"Vzz_1e21_V_per_m2": 6.3, "asymmetry": 0.58, "Vzz_axis": "at 65° to its shortest bond (to Sn)", "isotope": "139La", "quadrupole_coupling_size_MHz": 31.4, "highest_NQR_line_MHz": 6.49}, "La2": {"Vzz_1e21_V_per_m2": 9.6, "asymmetry": 0.6, "Vzz_axis": "at 62° to its shortest bond (to Pd)", "isotope": "139La", "quadrupole_coupling_size_MHz": 47.8, "highest_NQR_line_MHz": 9.86}, "Pd": {"Vzz_1e21_V_per_m2": 19.3, "asymmetry": 0.08, "isotope": "105Pd", "quadrupole_coupling_size_MHz": 308, "highest_NQR_line_MHz": 92.3}, "Sn1": {"Vzz_1e21_V_per_m2": -4.43, "asymmetry": 0.88}, "Sn2": {"Vzz_1e21_V_per_m2": 7.43, "asymmetry": 0.85}}}, "ground_state": {"method": "r²SCAN", "program": "our DFT code", "energy_above_hull_meV_per_atom": 9, "magnetic_order": "ferromagnetic", "kind_of_order_is_decided_in_this_method": false}, "notes_on_the_results": {"notes": ["At Pd, Sn1 and Sn2, a coarser mesh of k-points may change the gradient by up to a quarter, or by 0.04 × 10²¹ V/m² where it is small.", "Where the asymmetry is near 1, Vzz's sign and axis say little.", "The remaining notes are on the crystal's structure and ground state.", "The magnetic order is undecided, since a rougher run with opposed spins, which are slight within the atomic spheres, ended near or below parallel spins and wasn't followed up. DFT often gives a metal weak moments that the real one lacks, so this one's may not be real."]}, "run_times": {"this_property": ["Our DFT code, r²SCAN single point with electric field gradients, 2 runs (28 atoms, spin-polarised): 99 s (105 k-points) and 5.2 min (140 k-points) on 16 vCPUs."]}}